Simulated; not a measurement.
{"formula": "Zr4O", "space_group": "Cmce", "property": "orbital make-up of the electronic states", "method": {"name": "r²SCAN, with Löwdin's projections of the states", "program": "our DFT code", "known_error": "In our tests on 61 crystals, our DFT code and VASP agreed within 0.05 eV on a centre and 1 point on a share nine times in ten, but another choice of orbitals often changes a share by 10 to 60% of itself, and typically moves a centre by 0.1 eV, or by 0.3 for an early metal's d and 0.7 for a metal's p."}, "notes": ["Our DFT code projects the states on free atoms' orbitals, made orthogonal by Löwdin's method, and our own script averages over energy, so counts and shares are approximate.", "A shell's centre is the mean energy of the middle 80% of its filled states, over all its element's atoms, and its marks are the means around their 10% and 90% points. Its count includes its share of the bonds, so a formally empty shell has one too.", "What a shell has below the lowest energy that is counted, as in the 2s bands of N, O and F, is left out, so its count can be short.", "Energies are from the Fermi level, and states are counted down to −12 eV. A shell may have gaps between its marks, so its centre is a mean and needn't be a level. Weight in a distant band can pull a mark far out, and the centre too.", "Densities of states are of both spins, and are converged to about 5%, except beside narrow peaks and in dips. Those at the Fermi level are averaged over about 0.1 eV, so beside a steep edge they take in its tail.", "The rest of the states lies in shells that aren't named, such as most elements' outer s, or in no orbital, as between the atoms. Most metals' empty p shells aren't projected on, so their neighbours' counts and shares take in part of that weight."], "structure": {"cell": {"a": 6.505, "b": 11.406, "c": 5.172}, "sites": [["Zr", "8e", 0.25, 0.078, 0.25], ["Zr", "8f", 0, 0.1671, 0.7507], ["O", "4a", 0, 0, 0]], "relaxed_in": "r²SCAN", "starting_structure": "a calculated one from the Alexandria database"}, "values": {"filled_shells": {"Zr 4d": {"electrons_per_atom": 2.9, "centre_eV": -1.55, "lower_mark_eV": -4.6, "upper_mark_eV": -0.4}, "O 2p": {"electrons_per_atom": 4.8, "centre_eV": -7.08, "lower_mark_eV": -7.6, "upper_mark_eV": -5.7}}, "states_at_the_fermi_level_per_eV_per_atom": 0.6, "mean_states_per_eV_per_atom_in_ranges_from_the_fermi_level": {"−1.5 to 0 eV": 0.92, "−0.3 to 0 eV": 0.61, "0 to 0.3 eV": 0.67, "0 to 1.5 eV": 0.92}, "shares_at_the_fermi_level_percent": {"Zr 4d": 87, "O 2p": 1, "the rest": 12}, "states_at_the_fermi_level_per_eV_per_atom_of_its_element": {"Zr 4d": 0.65, "O 2p": 0.029}}, "ground_state": {"method": "r²SCAN", "program": "our DFT code", "energy_above_hull_meV_per_atom": 13, "magnetic_order": "none"}, "notes_on_the_results": {"notes": ["Within 1.5 eV of the Fermi level the density of states, per eV and atom and averaged over about 0.1 eV, is highest (1.36) at −1.25 eV. It stays above half of that from −2.68 to −0.38 eV, which reaches beyond those 1.5 eV. Within 1.5 eV of the Fermi level it is lowest (0.60) at the Fermi level.", "The remaining notes are on the crystal's structure and ground state.", "Another structure of this formula, one from the Materials Project in space group R-3, lies 13 meV per atom below the crystal."]}, "run_times": {"this_property": ["Our DFT code, r²SCAN single point with density of states (10 atoms, 7×7×7 k-mesh, 1,872-point k-mesh for the density of states): 29 s on 16 vCPUs (AMD EPYC)."]}}